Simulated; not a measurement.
{"formula": "Rb2KTlF6", "space_group": "C2/m", "property": "band gap", "method": {"name": "HSE06, without phonons or spin–orbit coupling, but for the values that name the coupling", "program": "dft"}, "notes": ["The change that spin–orbit coupling makes to the gap is from HSE06 made self-consistent with it.", "Coordinates of k are in the reciprocal axes of the conventional cell."], "structure": {"cell": {"a": 11.136, "b": 6.433, "c": 6.626, "beta": 124.48}, "sites": [["Rb", "4i", 0.2454, 0, 0.7342], ["K", "2a", 0, 0, 0], ["Tl", "2d", 0, 0.5, 0.5], ["F", "4i", 0.2751, 0, 0.1834], ["F", "8j", 0.054, 0.2641, 0.3294]], "relaxed_in": "r²SCAN", "starting_structure": "a calculated one from the Alexandria database"}, "values": {"band_gap_eV": 5.78, "gap_type": "indirect", "valence_top_at": "zone-boundary point k = (0.5, 0.5, 0)", "conduction_bottom_at": "Γ", "least_direct_gap_eV": 5.94, "least_direct_gap_at": "Γ", "band_gap_with_spin_orbit_eV": 5.75, "least_direct_gap_with_spin_orbit_eV": 5.92}, "ground_state": {"method": "r²SCAN", "program": "dft", "energy_above_hull_meV_per_atom": 0, "band_gap_eV": 4.51, "band_gap_with_spin_orbit_eV": 4.49, "magnetic_order": "none"}, "notes_on_the_results": {"on_the_method": {"known_error": "In our tests on ten ionic halides to which it gave 4 to 6 eV, HSE06 was 1.1 to 2.6 eV narrower than the measured band gap."}}, "run_times": {"this_property": ["HSE06 single point with band energies, 2 runs (10 atoms, 3×3×3 k-mesh): 12 s (bands at 6 k-points) and 19 s (bands at 1 k-point) on 16 vCPUs (Intel Xeon).", "HSE06+SOC single point with band energies (10 atoms, 3×3×3 k-mesh, bands at 1 k-point): 36 s on 16 vCPUs (Intel Xeon).", "Together these used 18 vCPU-minutes."]}}